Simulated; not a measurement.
{"formula": "Mo2SbSe2", "space_group": "P2_1/m", "property": "Mössbauer parameters", "of": {"nucleus": "121Sb"}, "method": {"name": "r²SCAN", "program": "dft", "known_error": "In our tests its isomer shifts missed 16 measured ones by 0.5 mm/s on average, and its quadrupole couplings missed 83 measured ones of various elements, three of them Sb's, by 10% in the median."}, "notes": ["The parameters are for atoms at rest. Velocities are for the γ ray of 37.13 keV. The coupling is eQVzz, for the ground level's tabulated quadrupole moment Q of −543 mb (Stone, IAEA, INDC(NDS)-0833, 2021).", "The isomer shift is against InSb, from the density at the nucleus by a straight line that is fitted to the measured shifts of 16 sites. In our tests that line put InSb itself at +0.47 mm/s, and not at zero. How well it ranks similar crystals hasn't been tested.", "Spin–orbit coupling is left out, which can move the gradients at and beside Sb. In our tests it moved some heavy elements' by next to nothing, and Bi's in Bi₂Se₃ by over half."], "values": {"sites": {"Sb": {"isomer_shift_mm_per_s": 0.08, "quadrupole_coupling_mm_per_s": -13.51, "Vzz_1e21_V_per_m2": 30.8, "asymmetry": 0.36, "Vzz_axis": "along b"}}}, "structure": {"cell": {"a": 6.68, "b": 3.281, "c": 9.523, "beta": 103.53}, "sites": [["Mo", "2e", 0.1009, 0.25, 0.1142], ["Mo", "2e", 0.3352, 0.25, 0.5162], ["Sb", "2e", 0.9914, 0.25, 0.6567], ["Se", "2e", 0.4901, 0.25, 0.3005], ["Se", "2e", 0.7272, 0.25, 0.0147]], "relaxed_in": "r²SCAN", "starting_structure": "a calculated one from the Alexandria database"}, "ground_state": {"method": "r²SCAN", "program": "dft", "energy_above_hull_meV_per_atom": 46, "magnetic_order": "none"}, "notes_on_the_results": {"notes": ["By Löwdin's projections, Sb's valence shell holds 1.63 s and 3.41 p electrons, of which the p orbital along the axis of Vzz holds 0.94 electrons, and the two across it 1.23 each on average. These counts move charge from anions to cations, so they compare only between sites with like neighbours, and to about 0.03 electron. In our tests such counts followed large changes of a gradient, but not always those of about 10%. In a few test crystals an s electron was worth about −19 mm/s of shift, and a p electron +1."]}, "run_times": {"this_property": ["r²SCAN single point with electric field gradients, 2 runs (10 atoms): 16 s (910 k-points) and 35 s (1,960 k-points) on 16 vCPUs (AMD EPYC).", "r²SCAN single point (10 atoms, 440 k-points, spin-polarised): 53 s on 16 vCPUs (AMD EPYC).", "Together these used 28 vCPU-minutes."]}}